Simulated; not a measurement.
{"formula": "La3Pd4Zn2", "space_group": "C2/m", "property": "optical response and colour of a metal", "method": {"name": "r²SCAN", "program": "dft", "known_error": "In our tests on 21 metals, its reflectance near 633 nm missed the measured one by 4 percentage points in the median, but by 19 to 28 in copper, TiN and AuAl₂, and in an earlier test by 38 in VN."}, "notes": ["The spectrum is that of independent particles, without local fields or spin–orbit coupling. The free electrons' damping isn't calculated, but taken as 0.1 eV. The transitions between bands are smeared by 0.1 eV, and their lifetimes, which would smooth peaks and dips, are left out.", "A reflectance is a flat surface's at normal incidence, and the colour is that of its mirror reflection in daylight. They and ε are means over polarisations. The film is free-standing and has that mean ε, and the sunlight is AM1.5G. The sphere is far smaller than the wavelength, and a value for a range is a mean over photon energy.", "r²SCAN misplaces the f levels of La, so the transitions from or to them are unreliable.", "The lowest plasmon is taken as the first energy at which ε₁ rises through zero with an ε₂ under 2, or under 5 if that zero is sharp. The strongest peak of energy loss can lie far higher. Over 8 eV ε₁ often grazes zero, so the plasmon can be many eV wide, and another zero could have counted. Its energy hasn't been tested against measurement."], "structure": {"cell": {"a": 10.238, "b": 4.409, "c": 8.874, "beta": 97.1}, "sites": [["La", "2a", 0, 0, 0], ["La", "4i", 0.3774, 0, 0.6197], ["Pd", "4i", 0.0869, 0, 0.6401], ["Pd", "4i", 0.2799, 0, 0.9114], ["Zn", "4i", 0.3191, 0, 0.2131]], "relaxed_in": "r²SCAN", "starting_structure": "a calculated one from the Alexandria database"}, "values": {"unscreened_plasma_energy_of_free_electrons_eV": 3.07, "least_unscreened_plasma_energy_over_polarisations_eV": 2.62, "polarisation_of_plasmon_and_onset": "in the direction in which the crystal conducts best", "lowest_plasmon_eV": 10.58, "interband_onset_eV": null, "reflectance_percent": {"450 nm": 41, "550 nm": 49, "633 nm": 56, "650 nm": 57}, "permittivity_at_633_nm": {"ε1": -5.1, "ε2": 13}, "interband_ε2": {"0.5 eV": 89, "0.75 eV": 54, "1 eV": 42, "1.25 eV": 29, "1.5 eV": 19, "2 eV": 12, "3 eV": 9.9, "5 eV": 6.9}, "plasmonic_quality_−ε1/ε2_at_633_nm": 0.4, "colour_CIELAB": {"L*": 76, "a*": 3, "b*": 9, "C*": 9}, "sunlight_absorbed_by_an_opaque_piece_percent": 41, "daylight_through_a_10_nm_film_percent": 39, "width_of_hyperbolic_range_eV": 0.0, "absorption_of_a_small_sphere_in_water_um2_per_um3": {"400 to 700 nm": 22, "700 to 1350 nm": 5.6}, "mean_interband_ε2_from_800_to_2500_nm": 43}, "ground_state": {"method": "r²SCAN", "program": "dft", "energy_above_hull_meV_per_atom": 29, "magnetic_order": "none"}, "notes_on_the_results": {"notes": ["The free electrons' plasma energy is 3.07 eV (3.6 along b, 2.9 at 3° from c and 2.6 nearly perpendicular to the bc plane). The plasmon is given for light polarised in the direction in which the crystal conducts best. That polarisation's ε₁ first rises through zero at 2.74 eV, but with an ε₂ of 9.2 that is too damped to count as a plasmon. The lowest zero that is sharp, or has little loss, is the plasmon at 10.58 eV.", "For light polarised in the direction in which the crystal conducts best, the ε₂ of the transitions between bands is already over 1 at 0.3 eV, the lowest energy that is looked at, so no onset is given. A clear window, in which it stays under 1 just above the plasmon, is looked for only where the plasmon lies under 5 eV.", "At 633 nm, by axis, ε is −8.2 + 15i at 34° from c, −6.8 + 11i along b and −0.30 + 12i at 27° from a. Depending on the polarisation, the reflectance runs from 45 to 62%, a contrast of 17 points.", "The absorption of a small sphere of it in water has no strong, clear peak between 0.5 and 5 eV, but rises to 74 μm² per μm³ by 5 eV. The sphere's plasmon needs ε₁ near −3.5 and a small ε₂.", "From 2.00 eV to 3.96 eV, ε₁ is negative for one polarisation and positive for another, and that is the widest of several such stretches. But to count as hyperbolic it has to be larger in size than ε₂ in both, and no such range is 0.05 eV wide. Within that stretch it comes nearest at 2.41 eV, where ε is −4.0 + 9.7i at 34° from c and 3.6 + 9.0i at 26° from a.", "The remaining notes are on the crystal's structure and ground state.", "Another structure of this formula, one from Alexandria in space group C2/m too but with its atoms arranged differently, lies 17 meV per atom below the crystal."]}, "run_times": {"this_property": ["r²SCAN single point with independent-particle optics (9 atoms, 300 k-points, 179 bands, k·p interpolation between the k-points): 4.0 min on 4 vCPUs (Intel Xeon)."]}}